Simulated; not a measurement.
{"property": "capture of carriers at a defect's level", "host": "4H-SiC", "formula": "SiC", "space_group": "P6_3mc", "defect": "B on a site of C next to B on a site of C", "symbol": "B_C–B_C", "level": "(-1/-2)", "lies_on": "the quasi-cubic site of C and the quasi-cubic site of C", "series": ["Capture at the levels of B_C–B_C in 4H-SiC", "Capture at the (-1/-2) level of B_C in 4H-SiC, alone and with a neighbouring defect"], "method": "Every value is calculated by DFT, and not measured, in our plane-wave PAW DFT code. Each is under its method's name: the screened hybrid HSE06; DD-r²SCAN, which is r²SCAN with a share of 1/ε∞ = 0.151 of unscreened exact exchange; the middle-range hybrid HISS; or plain r²SCAN, whose gap is too narrow. The cell has 160 sites, on r²SCAN's lattice, with a shifted 2×2×2 k-mesh and smooth cutoffs centred on 390 eV (HSE06, DD-r²SCAN, HISS and r²SCAN). Each charge's start came from a search of many sites, shapes and spins in r²SCAN and HSE06, on an earlier build. HSE06 relaxed those starts. To find two states that a downhill path joins, one charge's structure is then given the other charge and relaxed. Each method relaxed both states at those spins, and followed each along the line through the minima, with closed shells kept unpolarised. Lower electronic states were searched for at both minima's structures, and not at the other points. The points take a looser SCF tolerance than the default, which moved a test's energy by under 0.2 meV. Where the carrier leaves its orbital on the defect, the difference of the two curves is extended as a straight line. Levels have Kumagai and Oba's correction (Phys. Rev. B 89, 195205), and count from that method's own band edges. The ions beyond the cell are added, as a second vibration that a point charge displaces, to the relaxation energies, Huang–Rhys factors, light, barriers and cross-sections. Cross-sections follow Alkauskas, Yan and Van de Walle (Phys. Rev. B 90, 075202), on each method's anharmonic curves. All take HSE06's electron–phonon coupling with the bands within 26 meV of the edge, uncorrected for the cell's charge, and a point charge's Sommerfeld factor at HSE06's harmonic mean mass. That analysis is by our own code. There is no spin–orbit coupling, dispersion term, vibrational entropy or narrowing of the gap by vibrations.", "lab_check": {"result": "This kind missed most of the marks that were set before it was compared with measurements. Only its levels passed. The figures are HSE06's, mostly for Si, Ge and GaN, and no gate oxide or silicon nitride was checked.", "levels": "Passed in HSE06 and DD-r²SCAN, and missed in the other two. 55 of 57 were found, and missed by 0.13 eV on average (10% of the gap), and by up to 0.67. DD-r²SCAN's missed by 0.13, HISS's by 0.18 and r²SCAN's by 0.28. Differences within a host missed by 0.14 eV, which is 90% of their mean size, though those over 0.2 eV had the right sign in 93% of pairs. The only three in oxides (Ga₂O₃ and ZnO) were all about 0.4 eV too shallow (34 to 71% of their depth). HSE06's gaps of GaN and AlN are 8% too narrow, and the other hybrids' 5 to 16% too wide. Oxides' gaps may be further off.", "relaxation_energies": "Missed. 20 were too large by 0.17 eV on average (53% of the measured mean), as an offset and not a factor, and the other hybrids' were larger still. In GaN about 0.07 eV of that comes from how the measured ones are defined. Changes within a host were good to 28%, and those over 0.1 eV had the right sign in 96% of pairs. Ten phonon energies were 37% too low, largely as they leave out the ions beyond the cell.", "light": "Missed. All 16 energies were too low, by 0.45 eV on average (17%; DD-r²SCAN's missed by 12% and HISS's by 11%) and by up to 1.3 in ZnO, though changes over 0.2 eV within a host all had the right sign. Ten widths in GaN were within 11% on average, but their order was unreliable.", "cross_sections": "Missed badly. 30 of 44 got a value. The 16 that release under three times their relaxation energy were off by a median factor of 10, and by up to 10⁵. The other 14 were off by a median factor of about 6,000, and by up to 10¹⁰ or more, nearly all too low, as were all 7 at attractive centres.", "barriers": "Missed. The cross-sections' own had a value for only 11, which missed by 0.02 eV on average, or as much as their size. Of the 16 classical barriers on the curves, 8 were under 0.1 eV, and the rest were 0.12 to 2.3 eV. So a high barrier or a small cross-section here doesn't show that the real capture is slow."}, "known_error": "A random sample, of 69 levels of 25 defects, was repeated in HSE06 in a cell about twice as large, at one k-point. In gaps over 2 eV the levels moved by 0.3% of the gap on average, the relaxation energies by 1.5% of their mean and the barriers by 5% of theirs. In narrower gaps those were 1.3%, 7% and 27%, the last mostly in a few cases. Cross-sections typically moved under twofold, but at worst by over 10⁵ (in Ge). By the later, fuller set of those repeats, about one in nine distances between the minima, and one in seven Huang–Rhys factors, moved by 10% or more. Searching 26 crossings in all coordinates changed their barriers by about 20% of their mean, and lowered 5 by over 0.1 eV. In a small cell, VASP's HSE06 repeated 172 sums of the two relaxation energies to 0.3% of their mean in the wider gaps, and to 0.5% in the narrower. In one more it ended in another electronic state, and was 55% higher. A barrier that rests on an extended curve is rough. Searching 61 defects again, with three times the random moves, found a lower state at 7 of their 183 stable charges (4%).", "definitions": "Q is the mass-weighted distance along the straight line from the higher charge's minimum (x = 0) to the lower's (x = 1). A charge's relaxation energy is its energy at the other's structure above its own minimum. Its phonon energy is from the cell's curvature along Q about that minimum, and its Huang–Rhys factor counts the phonons in its relaxation. A barrier on the curves is the least classical energy at which the two states meet, with the carrier at its band's edge. Tunnelling or a crossing off the line can make a real activation energy far lower, and a repulsive centre's field adds to it. Marcus's is (released − λ)²/4λ, for the mean relaxation energy λ, where the two are within twofold. A capture is inverted if it releases more than the final charge's relaxation energy. Light's energies are vertical ones, between the level and that band's edge. They're given where they lie in the gap and both charges keep the carrier on the defect, and don't show that it glows. A width is at half height, for a Gaussian. It takes one vibration along the line for all those in the cell, and so is narrower than they would give wherever soft and stiff ones both take part. A cross-section is for direct capture by many phonons alone, into one final structure, and is the coefficient over √(3kT/m), with the density-of-states mass. It leaves out capture through excited or hydrogen-like states, other vibrations, Auger capture and light, so a real one can be far larger. The carrier is taken to be in its band, though many oxides trap holes by themselves. A host's atom between the sites, with an empty site beside it, has sometimes just swung aside by about 1 Å, with its bonds whole. A small v is a vacancy.", "notes_with_values_in_HSE06_unless_they_name_another_method": ["Some of these results are doubtful; see the notes after them."], "band_gap_eV": {"HSE06": 3.14, "DD-r²SCAN": 3.5, "HISS": 3.68, "r²SCAN": 2.61}, "level_above_valence_band_eV": {"HSE06": 1.58, "DD-r²SCAN": 1.73, "HISS": 1.84, "r²SCAN": 1.28}, "distance_between_the_minima_u½Å": {"HSE06": 0.99, "DD-r²SCAN": 0.98, "HISS": 1.02, "r²SCAN": 0.92}, "longest_move_of_an_atom_Å": {"HSE06": 0.09, "DD-r²SCAN": 0.09, "HISS": 0.1, "r²SCAN": 0.09}, "part_of_each_relaxation_energy_from_ions_beyond_the_cell_eV": 0.09, "states": [{"charge": -1, "net_spin_μB": 1, "structure_in_HSE06": "One B lies on a 4-fold site of C, with 4 Si at 1.92 to 1.96 Å. One B lies on a 4-fold site of C, with 4 Si at 1.92 to 1.96 Å. Those two atoms are 3.01 Å apart.", "relaxation_energy_eV": {"HSE06": 0.4, "DD-r²SCAN": 0.41, "HISS": 0.45, "r²SCAN": 0.35}, "phonon_energy_meV": {"HSE06": 52, "DD-r²SCAN": 53, "HISS": 54, "r²SCAN": 52}, "Huang_Rhys_factor": {"HSE06": 6.8, "DD-r²SCAN": 6.8, "HISS": 7.5, "r²SCAN": 5.8}}, {"charge": -2, "net_spin_μB": 0, "structure_in_HSE06": "One B lies on a 4-fold site of C, with 4 Si at 1.89 to 1.92 Å. One B lies on a 4-fold site of C, with 4 Si at 1.89 to 1.92 Å. Those two atoms are 3.13 Å apart.", "relaxation_energy_eV": {"HSE06": 0.43, "DD-r²SCAN": 0.44, "HISS": 0.48, "r²SCAN": 0.39}, "phonon_energy_meV": {"HSE06": 55, "DD-r²SCAN": 56, "HISS": 57, "r²SCAN": 55}, "Huang_Rhys_factor": {"HSE06": 7.0, "DD-r²SCAN": 7.1, "HISS": 7.7, "r²SCAN": 6.2}}], "electron_capture": {"reaction": "B_C–B_C(-1) + e⁻ → B_C–B_C(-2)", "centre": "repulsive", "energy_released_eV": {"HSE06": 1.56, "DD-r²SCAN": 1.77, "HISS": 1.85, "r²SCAN": 1.33}, "Marcus's_barrier_eV": {"HSE06": 0.79, "DD-r²SCAN": 1.06, "HISS": 1.01, "r²SCAN": 0.62}, "emitted_light_eV": {"HSE06": 1.13, "DD-r²SCAN": 1.33, "HISS": 1.36, "r²SCAN": 0.94}, "its_width_at_0_K_eV": {"HSE06": 0.41, "DD-r²SCAN": 0.41, "HISS": 0.43, "r²SCAN": 0.39}, "absorbed_light_that_frees_the_carrier_eV": {"HSE06": 1.96, "DD-r²SCAN": 2.18, "HISS": 2.3, "r²SCAN": 1.68}, "doubts_on_the_cross_section": "In HSE06 the capture releases over three times its relaxation energy, where one vibration gives far too little, and other routes usually take over.", "direct_multiphonon_cross_section_at_300_K_cm²": {"HSE06": 1.9e-22, "DD-r²SCAN": 8.4e-24, "HISS": 8.6e-24, "r²SCAN": 2.2e-21}, "its_range_among_the_hybrids_in_decades": 1.4, "in_HSE06": {"coupling_eV_per_u½Å": 0.016, "coupling_taken_at": "B_C–B_C(-2)", "Sommerfeld_factor_at_300_K": 0.014, "coefficient_at_300_K_cm³_per_s": 3.8e-15, "cross_section_cm²": {"150 K": 2.3e-23, "450 K": 1.1e-21}, "its_activation_energy_near_300_K_eV": 0.1}}, "hole_capture": {"reaction": "B_C–B_C(-2) + h⁺ → B_C–B_C(-1)", "centre": "attractive", "energy_released_eV": {"HSE06": 1.58, "DD-r²SCAN": 1.73, "HISS": 1.84, "r²SCAN": 1.28}, "barrier_rests_on_an_extended_curve_in": "HSE06, DD-r²SCAN, HISS and r²SCAN", "barrier_on_the_curves_eV": {"r²SCAN": "0.7 to 1.1, by where the extension begins"}, "Marcus's_barrier_eV": {"HSE06": 0.81, "DD-r²SCAN": 1.0, "HISS": 1.0, "r²SCAN": 0.55}, "emitted_light_eV": {"HSE06": 1.18, "DD-r²SCAN": 1.32, "HISS": 1.38, "r²SCAN": 0.92}, "its_width_at_0_K_eV": {"HSE06": 0.38, "DD-r²SCAN": 0.38, "HISS": 0.4, "r²SCAN": 0.35}, "absorbed_light_that_frees_the_carrier_eV": {"HSE06": 2.01, "DD-r²SCAN": 2.17, "HISS": 2.32, "r²SCAN": 1.67}, "doubts_on_the_cross_section": "In HSE06 the capture releases over three times its relaxation energy, where one vibration gives far too little, and other routes usually take over. An attractive centre often captures much faster through its hydrogen-like states.", "direct_multiphonon_cross_section_at_300_K_cm²": {"HSE06": 1.8e-18, "DD-r²SCAN": 1.5e-19, "HISS": 1.5e-19}, "its_range_among_the_hybrids_in_decades": 1.1, "in_HSE06": {"coupling_eV_per_u½Å": 0.087, "coupling_taken_at": "B_C–B_C(-1)", "Sommerfeld_factor_at_300_K": 27.0, "coefficient_at_300_K_cm³_per_s": 1.7e-11, "cross_section_cm²": {"150 K": 1.9e-18, "450 K": 3.2e-18}, "its_activation_energy_near_300_K_eV": 0.02}}, "agreement_between_methods": {"the_level_lies": {"in the gap's upper half": "HSE06", "in the gap's lower half": "DD-r²SCAN, HISS and r²SCAN"}, "the_lower_barrier_on_the_curves_is": {"the electron's": "HSE06, DD-r²SCAN and HISS"}, "the_electron's_capture_is": {"inverted": "HSE06, DD-r²SCAN, HISS and r²SCAN"}, "the_hole's_capture_is": {"inverted": "HSE06, DD-r²SCAN, HISS and r²SCAN"}, "range_of_λ_among_the_hybrids_as_percent_of_its_mean": 12}, "atoms_in_HSE06": {"orbital_that_takes_the_carrier": "By Löwdin's projections at x = 0.5 and one k-point, which can make like atoms differ, it has 21% on B1 (mostly p), 21% on B2 (mostly p), 12% on Si7 (mostly p), 6% on Si5 (mostly p) and 6% on Si6 (mostly p), and 5% on the half of the atoms that is furthest from the defect.", "bonds_and_near_distances_that_change_most_Å_from_-1_to_-2": ["Si6–B1 1.958 → 1.893", "Si5–B2 1.957 → 1.892", "Si7–C2 1.879 → 1.924", "Si7–C1 1.872 → 1.913", "Si7–B1 1.962 → 1.922", "Si7–B2 1.961 → 1.923"], "columns": "atom | place at x = 0, in Å from the defect's middle | move to x = 1, in Å | moments at x = 0 and 1, in μB | Bader charges likewise", "nearest_atoms": ["B1 | -0.75 -1.30 0.00 | -0.06 -0.03 0.03 | 0.17 0.00 | -2.57 -2.85", "B2 | 0.75 1.30 0.00 | 0.00 0.07 0.03 | 0.17 0.00 | -2.57 -2.85", "Si1 | 0.80 -2.21 0.67 | -0.04 0.01 -0.01 | 0.02 0.00 | 2.71 2.69", "Si2 | 2.32 0.42 0.67 | -0.03 0.03 -0.01 | 0.02 0.00 | 2.71 2.69", "Si3 | -0.79 -1.30 -1.93 | -0.01 -0.01 0.04 | 0.02 0.00 | 2.73 2.70", "Si4 | 0.74 1.33 -1.92 | 0.00 0.01 0.04 | 0.02 0.00 | 2.73 2.70", "Si5 | 0.71 3.14 0.68 | 0.04 0.02 -0.02 | 0.08 0.00 | 2.67 2.69", "Si6 | -2.37 -2.18 0.67 | 0.01 -0.04 -0.02 | 0.08 0.00 | 2.66 2.69", "Si7 | -0.89 0.52 0.73 | 0.07 -0.04 -0.05 | 0.14 0.00 | 2.46 2.55", "C1 | -2.39 1.38 0.02 | 0.01 -0.01 0.00 | 0.01 0.00 | -2.87 -2.87", "C2 | -0.82 0.48 2.60 | 0.01 -0.01 -0.01 | 0.02 0.00 | -2.87 -2.87"]}, "curves_in_HSE06": {"columns": "x | Q in u½Å | the cell's energy in eV above its own minimum, of B_C–B_C(-1) | of B_C–B_C(-2). Brackets mark a point that the curve leaves out, as one charge's electrons are changing their state there or before it, and a dash one that wasn't obtained.", "points": ["-2.92 | -2.89 | 2.581 | 4.709", "-2.12 | -2.10 | 1.392 | 3.126", "-1.38 | -1.37 | 0.597 | 1.877", "-0.67 | -0.66 | 0.140 | 0.943", "0.00 | 0.00 | 0.000 | 0.345", "0.25 | 0.25 | 0.020 | 0.195", "0.50 | 0.50 | 0.079 | 0.087", "0.75 | 0.74 | 0.176 | 0.022", "1.00 | 0.99 | 0.312 | 0.000", "1.63 | 1.62 | 0.816 | 0.142", "2.29 | 2.27 | (1.406) | 0.604", "2.96 | 2.94 | – | 1.403", "3.66 | 3.63 | – | 2.603"]}, "host_crystal": {"primitive_cell_Å": ["3.0779 0.0000 0.0000", "-1.5390 2.6655 0.0000", "0.0000 0.0000 10.0772"], "supercell_matrix": [[0, 4, 0], [2, -1, -1], [-5, -2, 0]], "nearest_image_Å": 12.3, "means_over_directions_in_r²SCAN": {"optical_permittivity": 6.64, "static_permittivity": 10.0, "mean_longitudinal_optical_phonon_meV": 121}, "masses_of_one_band_and_valley_in_HSE06": {"electron": {"density_of_states": 0.35, "harmonic_mean": 0.34}, "hole": {"density_of_states": 1.6, "harmonic_mean": 0.68}}}, "notes_on_the_results": {"notes_with_values_in_HSE06_unless_they_name_another_method": ["In the search for starts this pair at -2 lay above its separated parts at every Fermi level, so there it isn't bound, and would last only while they can't move.", "In r²SCAN the range of the hole's barrier includes an extension from a point at which two orbitals seem to mix, which tends to be too high."]}, "run_times": ["HSE06 relaxation and search for lower electronic states in our DFT code, 3 runs (160 atoms): 20 to 26 s each on one H100.", "HSE06 in our DFT code: both charges' relaxations, the points of both curves, and the searches for lower electronic states (160 atoms): 168 s on one H100.", "HSE06 relaxation of the perfect supercell, and band edges in the primitive cell, in our DFT code (160 atoms): 12 s on one H200.", "HSE06 electron–phonon couplings with the band edges in our DFT code (160 atoms): 101 s on one H100.", "DD-r²SCAN in our DFT code: both charges' relaxations, the points of both curves, and the searches for lower electronic states (160 atoms): 183 s on one H100.", "DD-r²SCAN relaxation of the perfect supercell, and band edges in the primitive cell, in our DFT code (160 atoms): 15 s on one H100.", "HISS in our DFT code: both charges' relaxations, the points of both curves, and the searches for lower electronic states (160 atoms): 187 s on one H100.", "HISS relaxation of the perfect supercell, and band edges in the primitive cell, in our DFT code (160 atoms): 33 s on one H200.", "r²SCAN in our DFT code: both charges' relaxations, the points of both curves, and the searches for lower electronic states (160 atoms): 677 s on 32 vCPUs (AMD EPYC 9755).", "r²SCAN relaxation of the perfect supercell, and band edges in the primitive cell, in our DFT code (160 atoms): 17 s on 32 vCPUs (AMD EPYC)."]}